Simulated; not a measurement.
{"formula": "IrPS", "space_group": "P2_13", "property": "piezoelectric response", "method": {"name": "r²SCAN, from the Berry phases and stresses of strained cells, the Born charges and the vibrations at Γ, at 0 K", "program": "dft", "known_error": "In our tests of r²SCAN on three crystals like wurtzite, d₃₃ was 2 to 20% from the measured one, and a soft crystal's coefficients, or those whose electrons' and atoms' parts largely cancel, can be much further off."}, "notes": ["The coefficients are the independent ones of one domain, in Voigt's notation, with x along a and y in the plane of a and b. e is for a held strain, and d for a free crystal. Both change sign in the inverted crystal.", "The values leave out spin–orbit coupling.", "The remaining notes are on the crystal's structure and ground state.", "The gap in r²SCAN is typically 20 to 30% too narrow, by our tests."], "structure": {"cell": {"a": 5.667}, "sites": [["Ir", "4a", 0.2562, 0.2562, 0.2562], ["P", "4a", 0.8616, 0.8616, 0.8616], ["S", "4a", 0.64, 0.64, 0.64]], "relaxed_in": "r²SCAN", "starting_structure": "a calculated one from the Materials Project"}, "values": {"largest_longitudinal_e_C_per_m2": 0.1, "largest_longitudinal_d_pC_per_N": 0.4, "largest_shear_d_pC_per_N": 0.8, "size_of_hydrostatic_d_pC_per_N": 0.0, "largest_longitudinal_g_mV_m_per_N": 3.2, "largest_thickness_coupling_k2_percent": 0.0, "largest_shear_thickness_coupling_k2_percent": 0.0, "largest_clamped_film_e31f_C_per_m2": 0.1, "largest_harvesting_figure_GPa": 0.08, "e_C_per_m2": {"e14": 0.09}, "d_pC_per_N": {"d14": 0.8}, "elastic_constants_GPa": {"C11": 459, "C12": 77.8, "C44": 112}}, "ground_state": {"method": "r²SCAN", "program": "dft", "energy_above_hull_meV_per_atom": 14, "magnetic_order": "none"}, "notes_on_the_results": {"notes": ["The longitudinal e is largest in size along [111], at +0.10 C/m². Of that, −0.01 comes from the electrons with the atoms held, and +0.11 from the atoms' shifts, to which the vibration at 406 cm⁻¹ (95% P, by kinetic energy) gives +0.19.", "A plate's most nearly longitudinal thickness vibration has a coupling k² of under 0.1%, however the plate is cut. A shear thickness vibration's k² is under 0.1% in any cut.", "In a film that its substrate holds in the plane, the transverse coefficient e₃₁,f, which is the charge on its faces for a stretch in the plane, is up to 0.10 C/m² in size, with the film's normal along (x, y, z) = (0.39, 0.39, 0.84). With that normal, e₃₁,f is −0.10 C/m² for a stretch along (x, y, z) = (0.71, −0.71, 0.00), against −0.02 for one across that. Of the −0.10, +0.01 comes from the electrons with the atoms held, and −0.11 from the atoms' shifts, to which the vibration at 406 cm⁻¹ (95% P, by kinetic energy) gives −0.20. The harvesting figure e₃₁,f²/ε is up to 0.08 GPa, with the normal along (x, y, z) = (0.39, 0.39, 0.84), where the film's relative permittivity is 15.6.", "In size, the largest longitudinal d is 0.4 pC/N, along [111]. The largest voltage coefficient g of a plate with electrodes on its faces, which is d over the free crystal's permittivity, both along its normal, is 3.2 mV m/N, along [111]. The largest shear coefficient of any cut is 0.8 pC/N in size, with the field along [001], and the shear in the plane normal to the field. The crystal isn't polar, so an equal pressure on all sides gives no polarisation.", "The remaining notes are on the crystal's structure and ground state.", "The crystal lies 14 meV per atom above another structure of this formula, one built by analogy with a form of IrSbS, in space group Pca2_1."]}, "run_times": {"this_property": ["r²SCAN DFPT Γ-point phonons, permittivity and Born charges with their ground state (12 atoms, 5×5×5 k-mesh, further k-points of its own for the field's response): 25 s on 16 vCPUs (AMD EPYC).", "r²SCAN single point with Berry-phase polarisation, 3 runs (12 atoms, 5×5×5 k-mesh): 9 to 19 s each on 4 vCPUs (AMD EPYC), summing to 46 s.", "Together these used 9.7 vCPU-minutes."]}}